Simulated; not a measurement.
{"property": "capture of carriers at a defect's level", "host": "monoclinic ZrO₂", "formula": "ZrO2", "space_group": "P2_1/c", "defect": "Te on a site of O", "symbol": "Te_O", "level": "(0/-1)", "lies_on": "site 2 of O's 2 kinds (3 Zr at a mean 2.09 Å in the crystal)", "series": ["Capture at the levels of Te_O in monoclinic ZrO₂", "Capture at the (0/-1) level of Te_O in monoclinic ZrO₂, alone and with a neighbouring defect", "Capture at the (0/-1) level of defects on a site of O in monoclinic ZrO₂", "Capture at the (0/-1) level of Te on an anion's site, in several hosts"], "method": "Every value is calculated by DFT, and not measured, in our plane-wave PAW DFT code. Each is under its method's name: the screened hybrid HSE06; DD-r²SCAN, which is r²SCAN with a share of 1/ε∞ = 0.206 of unscreened exact exchange; the middle-range hybrid HISS; or plain r²SCAN, whose gap is too narrow. The cell has 144 sites, on r²SCAN's lattice, with one mean-value k-point and smooth cutoffs centred on 510 eV (HSE06 and HISS) and 540 eV (DD-r²SCAN and r²SCAN). Each charge's start came from a search of many sites, shapes and spins in r²SCAN and HSE06. HSE06 relaxed those starts. To find two states that a downhill path joins, one charge's structure is then given the other charge and relaxed. Each method relaxed both states at those spins, and followed each along the line through the minima, with closed shells kept unpolarised. Lower electronic states were searched for at both minima's structures, and not at the other points. The points take a looser SCF tolerance than the default, which moved a test's energy by under 0.2 meV. Where the carrier leaves its orbital on the defect, the difference of the two curves is extended as a straight line. Levels have Kumagai and Oba's correction (Phys. Rev. B 89, 195205), and count from that method's own band edges. The ions beyond the cell are added, as a second vibration that a point charge displaces, to the relaxation energies, Huang–Rhys factors, light, barriers and cross-sections. Cross-sections follow Alkauskas, Yan and Van de Walle (Phys. Rev. B 90, 075202), on each method's anharmonic curves. All take HSE06's electron–phonon coupling with the bands within 26 meV of the edge, uncorrected for the cell's charge, and a point charge's Sommerfeld factor at HSE06's harmonic mean mass. That analysis is by our own code. There is no spin–orbit coupling, dispersion term, vibrational entropy or narrowing of the gap by vibrations.", "lab_check": {"result": "This kind missed most of the marks that were set before it was compared with measurements. Only its levels passed. The figures are HSE06's, mostly for Si, Ge and GaN, and no gate oxide or silicon nitride was checked.", "levels": "Passed in HSE06 and DD-r²SCAN, and missed in the other two. 55 of 57 were found, and missed by 0.13 eV on average (10% of the gap), and by up to 0.67. DD-r²SCAN's missed by 0.13, HISS's by 0.18 and r²SCAN's by 0.28. Differences within a host missed by 0.14 eV, which is 90% of their mean size, though those over 0.2 eV had the right sign in 93% of pairs. The only three in oxides (Ga₂O₃ and ZnO) were all about 0.4 eV too shallow (34 to 71% of their depth). HSE06's gaps of GaN and AlN are 8% too narrow, and the other hybrids' 5 to 16% too wide. Oxides' gaps may be further off.", "relaxation_energies": "Missed. 20 were too large by 0.17 eV on average (53% of the measured mean), as an offset and not a factor, and the other hybrids' were larger still. In GaN about 0.07 eV of that comes from how the measured ones are defined. Changes within a host were good to 28%, and those over 0.1 eV had the right sign in 96% of pairs. Ten phonon energies were 37% too low, largely as they leave out the ions beyond the cell.", "light": "Missed. All 16 energies were too low, by 0.45 eV on average (17%; DD-r²SCAN's missed by 12% and HISS's by 11%) and by up to 1.3 in ZnO, though changes over 0.2 eV within a host all had the right sign. Ten widths in GaN were within 11% on average, but their order was unreliable.", "cross_sections": "Missed badly. 30 of 44 got a value. The 16 that release under three times their relaxation energy were off by a median factor of 10, and by up to 10⁵. The other 14 were off by a median factor of about 6,000, and by up to 10¹⁰ or more, nearly all too low, as were all 7 at attractive centres.", "barriers": "Missed. The cross-sections' own had a value for only 11, which missed by 0.02 eV on average, or as much as their size. Of the 16 classical barriers on the curves, 8 were under 0.1 eV, and the rest were 0.12 to 2.3 eV. So a high barrier or a small cross-section here doesn't show that the real capture is slow."}, "known_error": "A random sample, of 69 levels of 25 defects, was repeated in HSE06 in a cell about twice as large, at one k-point. In gaps over 2 eV the levels moved by 0.3% of the gap on average, the relaxation energies by 1.5% of their mean and the barriers by 5% of theirs. In narrower gaps those were 1.3%, 7% and 27%, the last mostly in a few cases. Cross-sections typically moved under twofold, but at worst by over 10⁵ (in Ge). By the later, fuller set of those repeats, about one in nine distances between the minima, and one in seven Huang–Rhys factors, moved by 10% or more. Searching 26 crossings in all coordinates changed their barriers by about 20% of their mean, and lowered 5 by over 0.1 eV. In a small cell, VASP's HSE06 repeated 172 sums of the two relaxation energies to 0.3% of their mean in the wider gaps, and to 0.5% in the narrower. In one more it ended in another electronic state, and was 55% higher. A barrier that rests on an extended curve is rough. Searching 47 defects again, with three times the random moves, found a state that was over 0.1 eV lower at 5 of their 154 stable charges (3%), all in oxides.", "definitions": "Q is the mass-weighted distance along the straight line from the higher charge's minimum (x = 0) to the lower's (x = 1). A charge's relaxation energy is its energy at the other's structure above its own minimum. Its phonon energy is from the cell's curvature along Q about that minimum, and its Huang–Rhys factor counts the phonons in its relaxation. A barrier on the curves is the least classical energy at which the two states meet, with the carrier at its band's edge. Tunnelling or a crossing off the line can make a real activation energy far lower, and a repulsive centre's field adds to it. Marcus's is (released − λ)²/4λ, for the mean relaxation energy λ, where the two are within twofold. A capture is inverted if it releases more than the final charge's relaxation energy. Light's energies are vertical ones, between the level and that band's edge. They're given where they lie in the gap and both charges keep the carrier on the defect, and don't show that it glows. A width is at half height, for a Gaussian. It takes one vibration along the line for all those in the cell, and so is narrower than they would give wherever soft and stiff ones both take part. A cross-section is for direct capture by many phonons alone, into one final structure, and is the coefficient over √(3kT/m), with the density-of-states mass. It leaves out capture through excited or hydrogen-like states, other vibrations, Auger capture and light, so a real one can be far larger. The carrier is taken to be in its band, though many oxides trap holes by themselves. A host's atom between the sites, with an empty site beside it, has sometimes just swung aside by about 1 Å, with its bonds whole. A small v is a vacancy.", "notes_with_values_in_HSE06_unless_they_name_another_method": ["In this host HSE06 traps a hole with no defect, about 0.18 eV from its band's edge. So a defect binds one only by as much as its level is deeper than that."], "band_gap_eV": {"HSE06": 5.29, "DD-r²SCAN": 6.01, "HISS": 6.14, "r²SCAN": 4.15}, "level_above_valence_band_eV": {"HSE06": 4.92, "DD-r²SCAN": 5.34, "HISS": 5.63, "r²SCAN": 4.08}, "distance_between_the_minima_u½Å": {"HSE06": 1.9, "DD-r²SCAN": 2.02, "HISS": 1.93, "r²SCAN": 1.58}, "longest_move_of_an_atom_Å": {"HSE06": 0.17, "DD-r²SCAN": 0.18, "HISS": 0.18, "r²SCAN": 0.15}, "part_of_each_relaxation_energy_from_ions_beyond_the_cell_eV": 0.27, "states": [{"charge": 0, "net_spin_μB": 0, "structure_in_HSE06": "One Te lies 0.94 Å from a 3-fold site of O, with 4 Zr at 2.60 to 2.91 Å and 8 O at 2.70 to 3.05 Å. Only an atom's twelve nearest neighbours are counted, and others may be as near as the last.", "relaxation_energy_eV": {"HSE06": 0.85, "DD-r²SCAN": 0.92, "HISS": 0.95, "r²SCAN": 0.67}, "phonon_energy_meV": {"HSE06": 37, "DD-r²SCAN": 37, "HISS": 39, "r²SCAN": 37}, "Huang_Rhys_factor": {"HSE06": 19.0, "DD-r²SCAN": 21.0, "HISS": 20.0, "r²SCAN": 14.0}}, {"charge": -1, "net_spin_μB": 1, "structure_in_HSE06": "One Te lies 0.92 Å from a 3-fold site of O, with 4 Zr at 2.60 to 2.93 Å and 8 O at 2.71 to 3.03 Å. Only an atom's twelve nearest neighbours are counted, and others may be as near as the last.", "relaxation_is_a_rough_one_from_an_extended_curve_in": "HSE06, DD-r²SCAN, HISS and r²SCAN", "relaxation_energy_eV": {"HSE06": 0.65, "DD-r²SCAN": 0.71, "HISS": 0.78, "r²SCAN": 0.5}, "phonon_energy_meV": {"HSE06": 33, "DD-r²SCAN": 33, "HISS": 36, "r²SCAN": 29}, "Huang_Rhys_factor": {"HSE06": 14.0, "DD-r²SCAN": 16.0, "HISS": 17.0, "r²SCAN": 11.0}}], "electron_capture": {"reaction": "Te_O(0) + e⁻ → Te_O(-1)", "centre": "neutral", "energy_released_eV": {"HSE06": 0.37, "DD-r²SCAN": 0.67, "HISS": 0.51, "r²SCAN": 0.07}, "barrier_rests_on_an_extended_curve_in": "HSE06, DD-r²SCAN, HISS and r²SCAN", "barrier_on_the_curves_eV": {"HSE06": 0.04, "DD-r²SCAN": 0.0, "HISS": 0.03}, "Marcus's_barrier_eV": {"HSE06": 0.05, "DD-r²SCAN": 0.01, "HISS": 0.04, "r²SCAN": 0.11}, "absorbed_light_that_frees_the_carrier_eV": {"HSE06": 1.22, "DD-r²SCAN": 1.59, "HISS": 1.46, "r²SCAN": 0.74}, "doubts_on_the_cross_section": "A value over 1.4e-14 cm² passes what s-wave scattering allows at 300 K, so it only shows that the capture is very fast.", "direct_multiphonon_cross_section_at_300_K_cm²": {"HSE06": 2.4e-14, "DD-r²SCAN": 8.5e-14, "HISS": 2.8e-14, "r²SCAN": 1.4e-15}, "its_range_among_the_hybrids_in_decades": 0.5, "in_HSE06": {"coupling_eV_per_u½Å": 0.067, "coupling_taken_at": "Te_O(-1)", "Sommerfeld_factor_at_300_K": 1.0, "coefficient_at_300_K_cm³_per_s": 1.6e-07, "cross_section_cm²": {"150 K": 3.3e-14, "450 K": 2.1e-14}, "its_activation_energy_near_300_K_eV": -0.01}}, "hole_capture": {"reaction": "Te_O(-1) + h⁺ → Te_O(0)", "centre": "attractive", "energy_released_eV": {"HSE06": 4.92, "DD-r²SCAN": 5.34, "HISS": 5.63, "r²SCAN": 4.08}, "barrier_rests_on_an_extended_curve_in": "r²SCAN", "barrier_on_the_curves_eV": {"HSE06": "over 2.5", "DD-r²SCAN": "over 2.5", "HISS": "over 2.5", "r²SCAN": "over 2.5"}, "Marcus's_barrier_eV": {"HSE06": "over 2.5", "DD-r²SCAN": "over 2.5", "HISS": "over 2.5", "r²SCAN": "over 2.5"}, "emitted_light_eV": {"HSE06": 4.07, "DD-r²SCAN": 4.42, "HISS": 4.68, "r²SCAN": 3.42}, "its_width_at_0_K_eV": {"HSE06": 0.51, "DD-r²SCAN": 0.52, "HISS": 0.53, "r²SCAN": 0.48}, "doubts_on_the_cross_section": "In HSE06 the capture releases over three times its relaxation energy, where one vibration gives far too little, and other routes usually take over. An attractive centre often captures much faster through its hydrogen-like states.", "direct_multiphonon_cross_section_at_300_K_cm²": {"HSE06": "under 1e-24", "DD-r²SCAN": "under 1e-24", "HISS": "under 1e-24", "r²SCAN": "under 1e-24"}, "in_HSE06": {"coupling_eV_per_u½Å": 0.0057, "coupling_taken_at": "Te_O(-1)", "Sommerfeld_factor_at_300_K": 13.0}}, "agreement_between_methods": {"the_level_lies": {"in the gap's upper half": "HSE06, DD-r²SCAN, HISS and r²SCAN"}, "the_lower_barrier_on_the_curves_is": {"the electron's": "HSE06, DD-r²SCAN, HISS and r²SCAN"}, "the_electron's_capture_is": {"not inverted": "HSE06, DD-r²SCAN, HISS and r²SCAN"}, "the_hole's_capture_is": {"inverted": "HSE06, DD-r²SCAN, HISS and r²SCAN"}, "range_of_λ_among_the_hybrids_as_percent_of_its_mean": 14}, "atoms_in_HSE06": {"orbital_that_takes_the_carrier": "By Löwdin's projections at x = 0.5 and one k-point, which can make like atoms differ, it has 41% on Zr1 (mostly d), 16% on Zr5 (mostly d) and 6% on Zr6 (mostly d), and 8% on the half of the atoms that is furthest from the defect.", "bonds_and_near_distances_that_change_most_Å_from_0_to_-1": ["Zr1–Zr5 3.22 → 3.07", "O4–Zr6 2.309 → 2.170", "O2–Zr1 2.145 → 2.241", "O3–Zr1 2.158 → 2.248", "O4–Zr1 2.033 → 2.109", "Zr3–O1 2.116 → 2.061", "Zr4–Te1 3.596 → 3.544"], "columns": "atom | place at x = 0, in Å from the defect's middle | move to x = 1, in Å | moments at x = 0 and 1, in μB | Bader charges likewise", "nearest_atoms": ["Te1 | 0.00 0.00 0.00 | -0.05 -0.02 -0.01 | 0.00 0.02 | -0.80 -0.82", "Zr1 | -2.44 0.76 0.50 | -0.01 0.09 0.03 | 0.00 0.41 | 2.54 2.26", "Zr2 | 1.17 -2.34 -0.06 | 0.01 0.01 0.01 | 0.00 0.00 | 2.53 2.52", "O1 | -1.10 2.47 -0.12 | 0.05 0.02 -0.03 | 0.00 0.02 | -1.34 -1.34", "O2 | -2.79 -0.81 -0.92 | -0.02 0.00 -0.02 | 0.00 0.01 | -1.38 -1.39", "Zr3 | 0.85 3.27 0.09 | 0.00 0.00 -0.02 | 0.00 0.03 | 2.72 2.70", "Zr4 | -1.46 -2.45 -2.19 | 0.00 0.01 0.01 | 0.00 0.00 | 2.72 2.72", "O3 | -3.13 -0.88 1.72 | -0.01 -0.04 0.00 | 0.00 0.02 | -1.39 -1.39", "O4 | -3.75 1.89 1.56 | -0.14 0.00 0.11 | 0.00 0.05 | -1.37 -1.40", "Zr5 | -4.30 3.35 0.05 | 0.05 -0.06 0.01 | 0.00 0.19 | 2.72 2.60", "Zr6 | -4.72 0.18 2.76 | 0.03 0.01 -0.01 | 0.00 0.05 | 2.71 2.69"]}, "curves_in_HSE06": {"columns": "x | Q in u½Å | the cell's energy in eV above its own minimum, of Te_O(0) | of Te_O(-1). Brackets mark a point that the curve leaves out, as one charge's electrons are changing their state there or before it, and a dash one that wasn't obtained.", "points": ["-2.10 | -3.99 | 2.603 | –", "-1.55 | -2.94 | 1.402 | –", "-1.01 | -1.92 | 0.601 | –", "-0.49 | -0.93 | 0.140 | (0.520)", "0.00 | 0.00 | 0.000 | (0.333)", "0.25 | 0.47 | 0.036 | 0.220", "0.50 | 0.95 | 0.145 | 0.107", "0.75 | 1.42 | 0.325 | 0.028", "1.00 | 1.90 | 0.577 | 0.000", "1.56 | 2.97 | 1.403 | 0.161", "2.08 | 3.94 | 2.456 | 0.614", "2.61 | 4.94 | 3.815 | 1.408", "3.16 | 5.99 | 5.512 | 2.604"]}, "host_crystal": {"primitive_cell_Å": ["5.1534 0.0000 -0.0098", "0.0000 5.2249 0.0000", "-0.8617 0.0000 5.2606"], "supercell_matrix": [[-1, -2, -1], [1, -2, 1], [-2, 1, 1]], "nearest_image_Å": 12.5, "means_over_directions_in_r²SCAN": {"optical_permittivity": 4.86, "static_permittivity": 20.1, "mean_longitudinal_optical_phonon_meV": 87}, "masses_of_one_band_and_valley_in_HSE06": {"electron": {"density_of_states": 3.1, "harmonic_mean": 1.4}, "hole": {"density_of_states": 3.3, "harmonic_mean": 2.6}}}, "run_times": ["HSE06 relaxation and search for lower electronic states in our DFT code, 3 runs (144 atoms): 28 to 30 s each on one H200.", "HSE06 in our DFT code: both charges' relaxations, the points of both curves, and the searches for lower electronic states (144 atoms): 172 s on one H200.", "HSE06 relaxation of the perfect supercell, and band edges in the primitive cell, in our DFT code (144 atoms): 16 s on one H200.", "HSE06 electron–phonon couplings with the band edges in our DFT code (144 atoms): 84 s on one H200.", "DD-r²SCAN in our DFT code: both charges' relaxations, the points of both curves, and the searches for lower electronic states (144 atoms): 248 s on one H200.", "DD-r²SCAN relaxation of the perfect supercell, and band edges in the primitive cell, in our DFT code (144 atoms): 24 s on one H200.", "HISS in our DFT code: both charges' relaxations, the points of both curves, and the searches for lower electronic states (144 atoms): 253 s on one H200.", "HISS relaxation of the perfect supercell, and band edges in the primitive cell, in our DFT code (144 atoms): 33 s on one H200.", "r²SCAN in our DFT code: both charges' relaxations, the points of both curves, and the searches for lower electronic states (144 atoms): 689 s on 32 vCPUs (AMD EPYC).", "r²SCAN relaxation of the perfect supercell, and band edges in the primitive cell, in our DFT code (144 atoms): 12 s on 32 vCPUs (AMD EPYC)."]}